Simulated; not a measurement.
{"formula": "Li3ScPu2Te6", "space_group": "C2/m", "property": "relaxed structure and formation energy", "method": {"name": "r²SCAN+rVV10", "program": "dft", "known_error": "On compounds of Pa to Cm in our tests, with or without rVV10, it missed over 50 measured formation enthalpies by 0.07 to 0.08 eV per atom and 147 volumes by 2.2% on average."}, "notes": ["A learned potential took the relaxation's first steps, and DFT finished it. No distortion of lower symmetry was looked for, except any that an order of spins or orbitals brings, so the crystal may be unstable against one.", "The values with spin–orbit coupling rest on a further run, with no atom moved and the spins started along c. All the others leave it out. With Pa to Cm we haven't tested the coupling's effect on the formation energy against measurement, and it can differ much between functionals and between programs.", "The hull is built from a list of measured and predicted phases of these elements, in the same method. Most of those were relaxed by a learned potential and then loosely by DFT, which in a few left the potential's cell as it was.", "In our tests the cohesive energies of 22 transition metals missed by 0.4 eV per atom on average, and a compound carries its elements' errors in proportion.", "In our tests the cohesive energies of Th to Cm missed by up to 1 eV per atom.", "The density takes Pu's mass number as 244.", "A label such as Li1 counts that element's sites, in the structure's order.", "The formation energy is relative to bcc Li, hcp Sc (ferromagnetic in r²SCAN+rVV10, unlike the real metal; the moments lower that metal by about 40 meV per Sc atom), distorted δ-Pu (not its usual form, antiferromagnetic in r²SCAN+rVV10, unlike the real metal) and trigonal Te.", "Our list of phases has no other structure of this formula, so none was compared.", "A partly filled 5f shell has several states in r²SCAN, and a calculation can end in one that is up to 0.1 eV per atom above the lowest, with another gap and another ranking of the magnetic orders.", "The moments on plutonium are the spins alone, without the orbital moment, which opposes the spin and is usually as large or larger. The real moments on plutonium, and their order, may be quite different, or they may vanish. With five 5f electrons plutonium's real moment is about 1 μB at most, and with six it is zero, so a larger spin here doesn't mean a larger real moment.", "Plutonium has no stable isotope, so this crystal is radioactive.", "Its gap is called direct or indirect in the zone of the magnetic cell, which is twice as large as the crystal's primitive cell and folds its bands.", "With moments on an open 5f shell, the gap in r²SCAN+rVV10 was typically one to two thirds of HSE06's in our tests, both without spin–orbit coupling, which may narrow them.", "With spin–orbit coupling a gap in r²SCAN+rVV10 is usually too narrow, so it needn't be nearer the real one than the gap without.", "r²SCAN+rVV10 can choose the wrong magnetic order, or give one to a crystal that really has none."], "caution": "Some of these results are doubtful; see the notes after them.", "values": {"formation_energy_eV_per_atom": -1.332, "energy_above_hull_meV_per_atom": 17, "cohesive_energy_eV_per_atom": 3.96, "band_gap_eV": 0.56, "gap_is_direct": false, "least_direct_gap_eV": 0.58, "density_g_per_cm3": 6.44, "volume_Å3_per_atom": 28.37, "magnetic_order": "antiferromagnetic", "kind_of_order_is_decided_in_this_method": true, "net_moment_μB_per_formula_unit": 0.0, "formation_energy_with_spin_orbit_eV_per_atom": -1.311, "band_gap_with_spin_orbit_eV": 0.45, "dimensions_of_bonding": 3, "is_polar": false, "nearest_neighbours_Å": {"Sc–Te": 2.96, "Li–Te": 2.98, "Pu–Te": 3.11}, "neighbours": {"Li1": "6 Te (4 at 2.98 and 2 at 3.15 Å) [LiTe₆ octahedron]", "Li2": "6 Te (2 at 2.99, 2 at 3.01 and 2 at 3.12 Å) [LiTe₆ octahedron, angles 86 to 94°]", "Sc": "6 Te at 2.96 Å [ScTe₆ octahedron]", "Pu": "6 Te (2 at 3.11 and 4 at 3.12 Å) [PuTe₆ octahedron, angles 85 to 92°]", "Te1": "1 Sc at 2.96 Å, 3 Li (2 at 3.01 and 1 at 3.15 Å) and 2 Pu at 3.11 Å", "Te2": "1 Sc at 2.96 Å, 3 Li (1 at 2.98, 1 at 2.99 and 1 at 3.12 Å) and 2 Pu at 3.12 Å"}, "lowest_mixture_of_other_formulas": [{"formula": "Pu2Te3", "space_group": "Pnma", "share_of_atoms": 0.417, "formation_energy_eV_per_atom": -1.416, "structure_is_by_analogy": true}, {"formula": "LiScTe2", "space_group": "P-3m1", "share_of_atoms": 0.333, "formation_energy_eV_per_atom": -1.395, "structure_is_from": "OQMD"}, {"formula": "Li2Te", "space_group": "Fm-3m", "share_of_atoms": 0.25, "formation_energy_eV_per_atom": -1.178, "structure_is_from": "the Materials Project"}], "energy_above_that_mixture_meV_per_atom": 17}, "structure": {"cell": {"a": 7.485, "b": 13.116, "c": 7.389, "beta": 110.19}, "sites": [["Li", "2a", 0, 0, 0], ["Li", "4g", 0, 0.3315, 0], ["Sc", "2d", 0, 0.5, 0.5], ["Pu", "4h", 0, 0.1667, 0.5], ["Te", "4i", 0.2675, 0, 0.7521], ["Te", "8j", 0.2432, 0.3418, 0.7541]], "relaxed_in": "r²SCAN+rVV10", "before_relaxation": {"source": "a calculated one from the Alexandria database", "space_group": "C2/m", "cell": {"a": 7.489, "b": 12.971, "c": 7.415, "beta": 109.66}, "sites": [["Li", "2a", 0, 0, 0], ["Li", "4g", 0, 0.3316, 0], ["Sc", "2d", 0, 0.5, 0.5], ["Pu", "4h", 0, 0.1667, 0.5], ["Te", "4i", 0.2648, 0, 0.7523], ["Te", "8j", 0.2443, 0.3401, 0.7538]]}}, "notes_on_the_results": {"notes": ["Through its 6 Te, each Li shares edges with 6 Li, 2 Sc and 4 Pu, and corners with 2 Sc and 4 Pu. Through its 6 Te, Sc shares edges with 6 Li and 6 Pu, and corners with 6 Li. Through its 6 Te, Pu shares edges with 6 Li, 3 Sc and 3 Pu, and corners with 6 Li.", "Spin–orbit coupling changes the gap by at most a third, and on average narrows the direct gaps by under a third of the least one, so the bands are taken not to be inverted by it. Its band edges weren't searched for again with spin–orbit coupling, so its gap with that may be too wide."]}, "run_times": {"relaxation_and_ground_state": ["The learned potential PET-OMat, first guess at the structure, which DFT may not use (12 atoms): 8 s on 4 vCPUs (AMD EPYC).", "r²SCAN+rVV10 single point (12 atoms, 3×3×3 k-mesh, spin-polarised): 8.0 min on 4 vCPUs (Intel Xeon).", "r²SCAN+rVV10 single point, 17 runs (spin-polarised): from 47 s to 6.8 min (both of those: 24 atoms, 48 k-points, light settings) on 16 vCPUs, summing to 46 min.", "r²SCAN+rVV10 relaxation, 5 runs (spin-polarised): from 4.4 min (24 atoms, 30 k-points, 5 steps) to 12 min (24 atoms, 75 k-points, 5 steps) on 16 vCPUs (Intel Xeon), summing to 36 min.", "r²SCAN+rVV10 single point with band energies, 3 runs (24 atoms, spin-polarised): from 2.9 min (24 k-points, bands at 9 k-points) to 5.7 min (75 k-points, bands at 91 k-points) on 16 vCPUs (Intel Xeon), summing to 12 min.", "r²SCAN+rVV10+SOC single point with band energies (24 atoms, 24 k-points, bands at 9 k-points): 20 min on 16 vCPUs (Intel Xeon).", "Together these used 31 vCPU-hours."]}}